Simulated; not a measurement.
{"formula": "BaBr2", "space_group": "Pnma", "property": "relaxed structure and ground state", "method": {"name": "PBE", "program": "dft", "in_general": "The crystal is relaxed with density functional theory in a plane-wave PAW code, using PBE, a GGA functional, with spin. DFT starts from a learned potential's guess (PET-MAD or PET-OMat) where that lies near the starting structure, and from the starting structure too where the guess goes far. A few collinear magnetic orders are tried wherever a moment survives, and the relaxation keeps the starting symmetry unless such an order lowers it. All this is at 0 K, for perfectly ordered crystals, without zero-point energy, spin–orbit coupling, a Hubbard U or long-range dispersion forces."}, "values": {"volume_Å3_per_atom": 35.47, "density_g_per_cm3": 4.64, "formation_energy_eV_per_atom": -2.245, "band_gap_eV": 4.42, "least_direct_gap_eV": 4.42, "magnetic_order": "none"}, "structure": {"cell": {"a": 8.364, "b": 5.063, "c": 10.053}, "sites": [["Ba", "4c", 0.2452, 0.25, 0.1103], ["Br", "4c", 0.0202, 0.25, 0.8354], ["Br", "4c", 0.1417, 0.25, 0.4248]], "relaxed_in": "PBE", "starting_structure": "a measured one from the Crystallography Open Database", "before_relaxation": {"space_group": "Pnma", "cell": {"a": 8.276, "b": 4.956, "c": 9.919}, "sites": [["Ba", "4c", 0.2447, 0.25, 0.1149], ["Br", "4c", 0.0284, 0.25, 0.8401], ["Br", "4c", 0.1422, 0.25, 0.4272]]}}, "measured": ["Measured at an unlisted temperature: a = 8.276 Å, b = 4.956 Å and c = 9.919 Å (Brackett et al., Journal of Physical Chemistry 67, 2132, 1963; COD 1527183). The relaxed volume is 4.6% larger. In the measured cell, the relaxed fractional coordinates put every atom within 0.09 Å of its measured place."], "notes_on_the_results": {"notes": ["Relaxed BaBr₂: space group Pnma, 12 atoms in the primitive cell, 35.47 Å³ per atom, 4.64 g/cm³", "Neighbours: Ba has 9 Br (7 at 3.28 to 3.41 and 2 at 3.92 Å). Br1 has 5 Ba (1 at 3.34, 2 at 3.41 and 2 at 3.92 Å). Br2 has 4 Ba (3 at 3.28 and 1 at 3.33 Å).", "Formation energy: −2.245 eV per atom, from bcc Ba (space group Im-3m) and solid Br₂ (space group Cmce).", "Magnetism: no moments survive from a start with parallel spins.", "Band gap (PBE): 4.42 eV, direct, at Γ."]}, "run_times": {"this_calculation": ["PBE single point (12 atoms, 24 k-points, spin-polarised): 7 s on 4 vCPUs (AMD EPYC).", "PBE relaxation, 2 runs (12 atoms, 24 k-points): 8 s (5 steps) and 8 s (4 steps) on 4 vCPUs (AMD EPYC).", "PBE relaxation (12 atoms, 96 k-points, 2 steps): 7 s on 16 vCPUs (Intel Xeon).", "PBE single point with band energies, 2 runs (12 atoms, 24 k-points): 6 s (bands at 15 k-points) and 10 s (bands at 52 k-points) on 4 vCPUs (AMD EPYC).", "Together these used 4.5 vCPU-minutes."]}}